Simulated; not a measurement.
{"formula": "RaPtO3", "space_group": "P6_3mc", "property": "relaxed structure and formation energy", "method": {"name": "r²SCAN", "program": "our DFT code", "known_error": "On oxides and halides in our tests, it missed measured formation enthalpies by 0.07 eV per atom and volumes by 1% on average."}, "notes": ["A learned potential took the relaxation's first steps, and DFT finished it. No distortion of lower symmetry was looked for, except any that an order of spins or orbitals brings, so the crystal may be unstable against one.", "The values with spin–orbit coupling rest on a further run, with no atom moved. All the others leave it out. In our tests on six compounds, our DFT code and VASP differed by 0.01 eV per atom on average in the coupling's effect on the formation energy.", "The hull is built from a list of measured and predicted phases of these elements, in the same method. Most of those were relaxed by a learned potential and then loosely by DFT, which in a few left the potential's cell as it was.", "In our tests the cohesive energies of 22 transition metals missed by 0.4 eV per atom on average, and a compound carries its elements' errors in proportion.", "The formation energy is relative to bcc Ra, fcc Pt and O₂ molecules.", "Nearly all the compounds of Ra from which the hull is built are copies of like elements' compounds, so a missing competing phase is likelier than usual.", "Radium has no stable isotope, so this crystal is radioactive.", "In our tests on compounds of Rh, Ir, Pd, Pt or Au with oxygen or a halogen, the gap in r²SCAN was typically 30 to 50% narrower than HSE06's, which may itself be too wide.", "With spin–orbit coupling a gap in r²SCAN is usually too narrow, so it needn't be nearer the real one than the gap without."], "values": {"formation_energy_eV_per_atom": -1.671, "energy_above_hull_meV_per_atom": 0, "cohesive_energy_eV_per_atom": 4.8, "band_gap_eV": 2.38, "gap_is_direct": false, "least_direct_gap_eV": 2.4, "density_g_per_cm3": 9.5, "volume_Å3_per_atom": 16.4, "magnetic_order": "none", "formation_energy_with_spin_orbit_eV_per_atom": -1.685, "band_gap_with_spin_orbit_eV": 2.21, "least_direct_gap_with_spin_orbit_eV": 2.23, "dimensions_of_bonding": 3, "is_polar": true, "nearest_neighbours_Å": {"Pt–O": 2.03, "Ra–O": 2.86}, "neighbours": {"Ra": "9 O (3 at 2.86 and 6 at 2.99 Å)", "Pt": "6 O (3 at 2.03 and 3 at 2.04 Å) [PtO₆ octahedron, angles 78 to 101°]", "O": "2 Pt at 2.03 and 2.04 Å (86° apart) and 3 Ra (1 at 2.86 and 2 at 2.99 Å)"}, "shortest_distances_of_other_pairs_Å": {"Pt–Pt": 2.78, "Ra–Pt": 3.46}, "lowest_mixture_of_other_formulas": [{"formula": "Ra4Pt3O9", "space_group": "P1", "share_of_atoms": 0.64, "formation_energy_eV_per_atom": -1.839, "structure_is_by_analogy": true}, {"formula": "RaPt2O6", "space_group": "P-31m", "share_of_atoms": 0.36, "formation_energy_eV_per_atom": -1.122, "structure_is_by_analogy": true}], "energy_above_that_mixture_meV_per_atom": -90}, "structure": {"cell": {"a": 5.837, "c": 5.558}, "sites": [["Ra", "2b", "1/3", "2/3", 0], ["Pt", "2a", 0, 0, 0.1377], ["O", "6c", 0.1472, 0.8528, 0.3866]], "relaxed_in": "r²SCAN", "before_relaxation": {"source": "a guess, made by putting other elements into another crystal's structure, with its cell estimated from like compounds, by learned potentials and a fit to DFT's volumes", "space_group": "P6_3mc", "cell": {"a": 5.778, "c": 5.531}, "sites": [["Ra", "2b", "1/3", "2/3", 0], ["Pt", "2a", 0, 0, 0.1898], ["O", "6c", 0.1509, 0.8491, 0.4375]]}}, "notes_on_the_results": {"notes": ["Through its 9 O, Ra shares faces with 3 Pt, edges with 6 Ra and 3 Pt, and corners with 6 Ra and 3 Pt. Through its 6 O, Pt shares faces with 3 Ra and 2 Pt, edges with 3 Ra, and corners with 3 Ra.", "Another structure of this formula, one built by analogy with a form of BaNiO₃, in space group P6_3/mmc, lies 15 meV per atom above the crystal.", "No moments survive from a start with parallel spins.", "The band gap is indirect, from a point near k = (0.19, 0, 0) to a point near k = (0.49, 0, 0.39). The least direct gap lies at M. Here k is in the reciprocal axes of the conventional cell."]}, "run_times": {"relaxation_and_ground_state": ["The learned potential PET-MAD, first guess at the structure, which DFT may not use (10 atoms): 12 s on 4 vCPUs (AMD EPYC).", "Our DFT code, r²SCAN single point, 3 runs (10 atoms): from 10 s (4×4×4 k-mesh) to 34 s (4×4×4 k-mesh, spin-polarised) on 4 vCPUs (Intel Xeon), summing to 66 s.", "Our DFT code, r²SCAN relaxation (10 atoms, 4×4×4 k-mesh, 9 steps): 60 s on 4 vCPUs (Intel Xeon).", "Our DFT code, r²SCAN single point with band energies, 3 runs (10 atoms, 4×4×4 k-mesh): from 13 s (bands at 15 k-points) to 40 s (bands at 62 k-points) on 4 vCPUs (Intel Xeon), summing to 83 s.", "Our DFT code, r²SCAN+SOC single point with band energies (10 atoms, 4×4×4 k-mesh, bands at 10 k-points): 90 s on 4 vCPUs (Intel Xeon).", "Our DFT code, r²SCAN+SOC single point with band energies (10 atoms, 4×4×4 k-mesh, with a search for the band edges over many further k-points): 2.6 min on 16 vCPUs (Intel Xeon).", "Together these used 62 vCPU-minutes."]}}